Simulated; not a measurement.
{"material": "amorphous Al₈₅Sc₁₅ oxynitride with 13% N", "nominal_atomic_percent": {"Al": 35.29, "N": 7.6, "O": 50.88, "Sc": 6.23}, "how_its_cells_were_made": "The learned potential PET-MAD-S 1.6 cooled 6 melts of about 100 atoms (starting temperature 3000 to 3400 K) at 66 to 74 K/ps, with its pressure corrected to DFT's, to 45% of their starting temperature, and then to 300 K in a few ps. VASP, in r²SCAN+rVV10 without spin, then relaxed each glass's atoms and volume at 0 K. Springs kept the hot anions from pairing. So fast a quench leaves more disorder than a real glass has, and the composition may really crystallise or unmix.", "cell": "Number 3 of 6. One cell's values scatter about the glass's.", "atoms_in_the_cell": {"Al": 35, "N": 8, "O": 51, "Sc": 7}, "structure": {"method": "A learned potential's quench, last relaxed in r²SCAN+rVV10 by our DFT code.", "cubic_cell_side_angstrom": 10.483, "positions_angstrom": {"Al": [[3.91, 9.71, 1.31], [7.64, 2.33, 5.92], [6.09, 8.48, 3.48], [2.84, 6.86, 6.57], [0.75, 9.02, 4.28], [4.84, 6.17, 4.04], [10.41, 3.64, 6.75], [8.5, 9.5, 5.35], [7.47, 1.94, 1.42], [8.98, 10.29, 10.4], [5.06, 5.03, 7.24], [0.05, 2.79, 10.01], [6.43, 9.57, 0.46], [1.22, 5.42, 3.98], [0.7, 5.55, 1.08], [3.58, 9.34, 4.31], [5.43, 9.16, 6.56], [8.89, 10.24, 2.96], [3.3, 2.58, 0.01], [10.27, 7.05, 6.22], [10.44, 5.52, 8.48], [8.62, 4.69, 1.12], [7.39, 0.57, 7.75], [5.09, 1.88, 7.87], [2.57, 7.52, 2.36], [3.42, 4.51, 1.8], [2.91, 5.42, 9.38], [2.5, 2.01, 3.3], [6.25, 3.78, 3.2], [10.14, 9.53, 7.99], [2.32, 9.5, 7.01], [3.76, 0.01, 9.28], [7.68, 6.73, 7.12], [1.77, 8.06, 9.75], [1.82, 1.65, 7.83]], "N": [[1.17, 6.19, 9.8], [2.04, 5.76, 2.3], [7.82, 8.97, 3.74], [3.71, 4.39, 0.04], [4.03, 7.77, 3.48], [9.82, 3.74, 8.54], [3.61, 5.92, 7.87], [6.97, 2.36, 7.69]], "O": [[9.29, 2.9, 5.6], [2.84, 8.19, 0.75], [0.35, 5.38, 6.75], [4.89, 9.56, 10.23], [5.29, 9.8, 4.83], [2.1, 9.73, 5.2], [6.48, 6.75, 3.7], [3.56, 0.14, 2.94], [8.58, 1.53, 2.76], [10.05, 4.86, 3.75], [8.73, 10.39, 8.6], [2.74, 9.1, 8.74], [3.79, 2.14, 4.53], [6.84, 8.21, 6.74], [3.05, 2.74, 1.81], [10.4, 3.95, 0.92], [4.75, 4.74, 2.96], [4.41, 3.34, 7.19], [7.72, 4.57, 2.65], [5.95, 2.31, 2.2], [0.3, 7.28, 4.49], [6.51, 2.75, 4.65], [1.52, 2.89, 6.67], [0.91, 1.38, 2.85], [1.77, 2.47, 9.44], [8.06, 5.58, 10.2], [0.11, 8.82, 9.61], [2.79, 0.37, 0.37], [9.62, 6.33, 1.56], [4.94, 5.26, 5.51], [4.54, 1.7, 9.55], [6.72, 5.37, 7.73], [5.66, 9.49, 2.05], [9.19, 6.78, 8.2], [3.33, 0.75, 7.57], [3.83, 8.44, 6.4], [7.76, 8.66, 10.35], [1.67, 3.53, 4.06], [8.61, 6.39, 5.68], [2.49, 5.79, 5.17], [9.55, 8.74, 6.54], [0.9, 0.16, 7.52], [7.99, 3.17, 0.33], [5.68, 0.02, 7.71], [7.39, 0.55, 0.4], [10.2, 1.15, 0.02], [7.81, 0.51, 6.01], [1.47, 8.89, 2.7], [9.94, 10.18, 4.39], [1.36, 7.81, 6.99], [9.62, 9.67, 1.48]], "Sc": [[5.32, 1.17, 3.78], [8.57, 6.42, 3.68], [10.1, 2.86, 3.63], [9.05, 7.29, 10.29], [0.99, 0.1, 1.38], [3.15, 3.79, 5.61], [7.72, 3.94, 8.93]]}}, "density": {"method": "The volume that VASP's r²SCAN+rVV10 gave after the learned potential's quench.", "known_error": "It was 4% from the measured density (root mean square) in 45 oxide glasses and dense films.", "g_per_cm3": 3.15}, "thermal_conductivity": {"method": "Calculated by the harmonic theory of Allen and Feldman, in r²SCAN+rVV10 without spin, by our plane-wave PAW DFT code. That relaxed the cell's atoms again at its volume, to 0.003 eV/Å, and found its force constants by perturbation theory, at 500 eV and Γ. They were interpolated to 4×4×4 wavevectors, with the long-ranged forces of the Born charges. A mode's diffusivity sums its couplings to the others by the heat flux, and we gave that sum's delta function a Gaussian's standard deviation of 1.5 meV, which is four spacings of the lower half of the modes. The modes have Bose–Einstein statistics, and the structure is frozen at every temperature. Anharmonicity, the long free paths of sound waves, any electrons' heat and a film's interfaces are left out.", "known_error": "It usually reads low, and it failed its check on films. For about 55 bulk oxide glasses at room temperature, it gave a median 0.8 of the measured value, and 0.65 to 1.1 for eight in ten. About a quarter of those were measured as diffusivities, which we multiplied by our own heat capacities. For 19 oxide and nitride films the median was 0.8 too, but that range was 0.5 to 1.6, and it predicted the changes between one laboratory's films no better than assuming none. In–Zn and In–Ga–Zn oxides read 0.45 to 0.75, and no oxide of Hf or Zr could be checked. Other temperatures are nearly unchecked, and the cold values can be much lower still, as Si₃N₄'s was at 100 K.", "at_300_k_w_per_m_k": 1.42, "along_x_y_and_z_at_300_k_w_per_m_k": [1.45, 1.4, 1.41], "by_temperature_w_per_m_k": {"100 K": 0.563, "150 K": 0.88, "200 K": 1.12, "250 K": 1.29, "300 K": 1.42, "400 K": 1.58, "500 K": 1.68, "600 K": 1.74}}, "dielectric_response": {"method": "Perturbation theory in r²SCAN+rVV10 by our DFT code, on a shifted 2×2×2 mesh, with the ions' part from the harmonic modes at Γ. One soft mode can dominate that part in a cell.", "known_error": "These weren't themselves checked against measurements. In 356 oxide cells both constants were a median 2% above those of a method in VASP, whose static constant erred by about 25% against measured oxides. That one was 1.6 to 1.8 times too high for five of nine films with much La or Zr, and only 0.4 to 0.6 of the four highest measured constants, those of Nb₂O₅, SrTa₂O₆, LaLuO₃ and a bismuth borate.", "electronic_dielectric_constant": 3.24, "static_dielectric_constant": 11.9, "mean_born_charges_e": {"Al": 2.69, "N": -2.21, "O": -2.0, "Sc": 3.6}}, "run_times": ["r²SCAN+rVV10 relaxation, perturbation theory with a field and Allen–Feldman sums in our DFT code (101 atoms): 415 s on 16 vCPUs (AMD EPYC)."]}